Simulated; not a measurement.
{"formula": "SrLa2As2", "space_group": "P4/mbm", "property": "Bader charges", "method": {"name": "r²SCAN+rVV10, with Bader's analysis of the density", "program": "our DFT code", "known_error": "In our tests on over 100 crystals, our DFT code's and VASP's mean charges of an element differed by 0.01 e in the median, and by about 0.3 e at most, in perchlorates, where our DFT code's match a calculation with all the electrons."}, "notes": ["A Bader charge is not an oxidation state: in a salt it's usually smaller, and in an alloy it also counts how the atoms share the space.", "Our own script averages the atoms' charges, and gives any maximum of the density on a bond between two like atoms of a non-metal or metalloid to those atoms.", "Electrons between the atoms, as in an electride, count as an atom's unless the density has a maximum there."], "caution": "The crystal's structure or ground state is in some doubt; see the notes after the results.", "structure": {"cell": {"a": 8.306, "c": 4.187}, "sites": [["Sr", "2a", 0, 0, 0], ["La", "4h", 0.1508, 0.6508, 0.5], ["As", "4g", 0.3466, 0.8466, 0]], "relaxed_in": "r²SCAN+rVV10", "starting_structure": "a calculated one from the Alexandria database"}, "values": {"mean_charges_e": {"Sr": 0.9, "La": 1.33, "As": -1.78}, "mean_basin_volumes_Å3": {"Sr": 24.6, "La": 26.2, "As": 33.8}}, "ground_state": {"method": "r²SCAN+rVV10", "program": "our DFT code", "energy_above_hull_meV_per_atom": 82, "magnetic_order": "antiferromagnetic"}, "repeats": [{"of": "Bader's analysis", "report": ["The program critic2 divided VASP's r²SCAN+rVV10 density of our DFT code's structure among the atoms by Bader's method.", "Bader charges, in e, as each element's mean: Sr +0.89, La +1.32 and As −1.76."]}], "notes_on_the_results": {"notes": ["The remaining notes are on the crystal's structure and ground state.", "Only some starts reach its moments, and DFT often gives such a metal moments that the real one lacks, so this one's may not be real.", "In its magnetic order, a distortion strains the crystal by up to 0.5%, which is averaged out in the structure that is given."]}, "run_times": {"this_property": ["Our DFT code, r²SCAN+rVV10 single point with Bader charges, 2 runs (10 atoms, 300 k-points, spin-polarised): 1.9 to 2.9 min each on 16 vCPUs."]}}